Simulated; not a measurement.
{"formula": "CdNiPt2O6", "space_group": "Cmmm", "property": "Bader charges", "method": {"name": "r²SCAN+U (U = 2.4 eV on Ni), with Bader's analysis of the density", "program": "our DFT code", "known_error": "In our tests on over 100 crystals, our DFT code's and VASP's mean charges of an element differed by 0.01 e in the median, and by about 0.3 e at most, in perchlorates, where our DFT code's match a calculation with all the electrons."}, "notes": ["Sites are numbered by element in the order of the structure's list, and are given only where an element's atoms differ by 0.05 e or more.", "A Bader charge is not an oxidation state: in a salt it's usually smaller, and in an alloy it also counts how the atoms share the space.", "Our own script averages the atoms' charges, and gives any maximum of the density on a bond between two like atoms of a non-metal or metalloid to those atoms.", "The values leave out spin–orbit coupling.", "The remaining notes are on the crystal's structure and ground state.", "In a compound of low-spin Fe, Co or Ni without moments, the gap in r²SCAN+U can be too wide as well as too narrow."], "structure": {"cell": {"a": 7.088, "b": 9.997, "c": 3.158}, "sites": [["Cd", "2a", 0, 0, 0], ["Ni", "2b", 0.5, 0, 0], ["Pt", "4f", 0.25, 0.25, 0.5], ["O", "4j", 0, 0.1594, 0.5], ["O", "8p", 0.1942, 0.3725, 0]], "relaxed_in": "r²SCAN+U (U = 2.4 eV on Ni)", "starting_structure": "a calculated one, made by putting other elements into a structure from the Materials Project or the Crystallography Open Database and relaxing it with the learned potential PET-OMat"}, "values": {"mean_charges_e": {"Cd": 1.35, "Ni": 1.08, "Pt": 1.64, "O": -0.95}, "charges_of_unlike_sites_e": {"O1": -0.99, "O2": -0.93}, "mean_basin_volumes_Å3": {"Cd": 13.2, "Ni": 11.4, "Pt": 12.8, "O": 10.3}}, "ground_state": {"method": "r²SCAN+U", "program": "our DFT code", "energy_above_hull_meV_per_atom": 35, "magnetic_order": "none"}, "run_times": {"this_property": ["Our DFT code, r²SCAN+U single point with Bader charges (10 atoms, 360 k-points): 41 s on 4 vCPUs (Intel Xeon)."]}}